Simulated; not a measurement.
{"material": "amorphous SiO₂/largely crystalline HfO₂ with an oxide layer of Ag", "family": "dipole layers between amorphous silica and largely crystalline hafnia", "design": {"dopant": "Ag", "codopant": null, "share": 50}, "added_cations_1e14_per_cm2": {"Ag": 7.26}, "method": "Learned potentials made this structure. NEP89 quenched the two films, and PET-MAD relaxed them, and then, with every mass set to 25 u, melted the middle of the stack at 5000 K, held it at 3200 K for 4.5 ps, cooled it to 1400 K in 9 ps and then to 100 K, and relaxed it. r²SCAN at 500 eV (PAW, Γ point, dipole correction) then relaxed it for up to 12 steps, towards 0.12 eV/Å. Atoms tagged 0 stayed where the potentials put them, and those tagged 2 moved as one body. The undoped stacks' and crystalline oxides' values were calculated beforehand in the DFT code, with the same PAW files. A threshold shift is the vacuum step of a blank, which is the same stack with a layer of HfO₂, less this stack's.", "check_against_measurements": "This method missed its check: for six elements, differences between mean shifts were 0.32 V off, where 0.25 was allowed and predicting no change gives 0.44. That supports a large change's direction, and not its size. The other quantities are unchecked. No measured shift was compared for Ag.", "limits": "There is no silicon channel, gate metal or fixed charge, and the layer was put at the interface by hand. The potentials have no explicit long-range electrostatics. PET-MAD's energies favour large dipoles more than r²SCAN's do, so it probably exaggerates differences between layers. The slab's free faces can set its gap. The melt's height is fixed by an assumed volume for each oxide, which the added thickness mostly repeats.", "note": "This is one small glass. Its step scatters from glass to glass by 0.6 to 1.2 V, depending on the layer, so only the mean of many is a prediction. A state's shares are as the DFT code divides it among the atoms, and another division would give other shares.", "zero_of_the_shifts": "The blank only adds HfO₂ to HfO₂, which should shift nothing, yet its vacuum step lies 0.26 ± 0.05 V from that of the stack with no layer, for an unknown cause. So the zero of these shifts is unsure by about that much, and those from the blank were mostly more negative than the measured ones.", "threshold_shift_of_all_cells_V": {"mean": -0.943, "standard_error": 0.082, "cells": 121, "mean_from_the_stack_with_no_layer": -0.669}, "r2SCAN": {"vacuum_step_hafnia_less_silica_eV": -0.91, "slab_gap_eV": 2.263, "highest_filled_state_shares": {"O": 0.36, "Si": 0.01, "Hf": 0.03, "Ag": 0.6}, "lowest_empty_state_shares": {"O": 0.43, "Si": 0.06, "Hf": 0.02, "Ag": 0.49}, "threshold_shift_V": -0.945, "largest_force_left_eV_per_angstrom": 0.669, "dopants": {"Ag": {"effective_coordination_number": 3.21, "oxygen_bond_angstrom": 2.323, "share_of_its_oxygens_on_Si": 0.7, "share_of_its_oxygens_on_Hf": 0.5}}, "Si_O_Si_bridges": 43, "oxygens_on_one_Si": 10, "O_O_bonds": 0}, "structure_from_the_learned_potentials": {"cell_angstrom": [10.5, 10.5, 28.0], "elements": "O O O O O O O O O O Si O O Si O Si O Si Si Si O O Si O Si Si O O O O O O O O O Si Si Si Si O O O O Si Si Si Si O O O O O O Si O Si Si Si O Si Si O O O Si O O O O O O O Hf O O Hf O O O Hf Hf O Hf O Hf Hf Hf Hf O Hf O O Hf O O O Hf Hf Hf O O O O O O O O O O O O Hf Hf O Hf Hf O O O Hf O O Hf O O O O O Hf O O O O O O Hf O O Hf O O O O Hf Ag O Ag O O Ag Ag Ag Ag Ag O Ag", "tags": "000000101001100110010111001110000001011111110011010100101011101010111111111211222211112211212122112222211112221211221211111121212122122122112222111111111111", "positions_angstrom": [[5.554, 1.892, 6.122], [6.562, 4.452, 5.614], [10.26, 9.547, 7.559], [0.335, 1.472, 8.678], [4.855, 10.169, 7.486], [3.696, 0.195, 5.146], [7.957, 6.772, 12.66], [0.95, 10.071, 5.232], [2.602, 0.067, 13.516], [6.982, 8.707, 7.587], [5.445, 3.518, 6.416], [9.795, 1.983, 11.266], [5.458, 4.09, 15.084], [2.313, 3.588, 6.05], [0.058, 5.784, 7.825], [3.567, 6.865, 9.43], [5.646, 7.456, 11.83], [0.138, 5.9, 6.21], [1.889, 1.726, 8.282], [1.334, 8.352, 10.652], [4.656, 7.613, 8.391], [2.345, 6.022, 8.69], [2.295, 8.969, 13.544], [7.343, 3.464, 9.759], [2.177, 0.62, 5.606], [10.296, 10.442, 8.888], [6.075, 4.185, 12.354], [0.71, 3.827, 12.572], [7.188, 2.017, 11.772], [8.821, 9.131, 5.528], [3.919, 3.954, 5.958], [5.776, 3.847, 8.006], [0.394, 7.495, 5.86], [2.238, 0.575, 7.214], [6.264, 9.827, 5.346], [7.733, 9.623, 10.248], [7.304, 8.705, 5.974], [4.916, 4.102, 13.566], [0.812, 5.746, 9.233], [0.323, 4.371, 10.017], [8.706, 10.447, 9.259], [6.861, 5.766, 10.141], [1.399, 8.527, 12.244], [4.918, 7.114, 13.264], [7.601, 5.665, 6.056], [6.919, 4.729, 8.81], [8.588, 1.229, 12.138], [2.858, 8.174, 10.118], [7.612, 5.646, 7.678], [4.142, 5.759, 10.415], [9.173, 5.46, 5.609], [8.88, 1.26, 13.702], [2.057, 3.175, 7.597], [10.387, 9.056, 6.016], [0.664, 9.686, 10.024], [5.102, 0.3, 6.002], [7.103, 6.945, 11.281], [5.566, 8.991, 8.352], [1.37, 8.585, 14.808], [10.179, 3.61, 11.367], [7.261, 3.61, 11.411], [7.103, 7.134, 5.519], [7.901, 8.035, 10.365], [1.957, 2.213, 5.183], [7.736, 6.908, 14.326], [1.336, 4.87, 5.7], [6.122, 9.754, 9.745], [8.314, 5.628, 15.082], [3.848, 2.907, 13.388], [0.497, 7.004, 10.239], [2.868, 1.717, 9.573], [8.138, 10.22, 11.694], [5.119, 3.124, 16.796], [1.488, 9.891, 18.668], [10.299, 7.362, 17.135], [1.468, 7.337, 21.322], [8.716, 4.249, 11.771], [8.46, 1.915, 19.234], [8.467, 5.972, 22.798], [10.218, 4.672, 22.427], [4.97, 2.088, 21.325], [4.97, 5.969, 22.794], [10.271, 6.162, 18.761], [6.828, 1.845, 17.201], [1.708, 3.133, 17.379], [3.111, 1.303, 15.065], [6.716, 9.921, 22.424], [6.72, 4.676, 22.425], [1.172, 4.884, 18.14], [6.537, 0.541, 18.759], [6.716, 8.448, 21.032], [3.59, 4.381, 17.543], [1.467, 2.086, 21.326], [1.481, 7.153, 19.289], [1.466, 8.777, 22.847], [8.466, 0.719, 22.802], [8.622, 8.451, 17.044], [10.247, 0.592, 18.543], [10.216, 9.923, 22.425], [3.218, 3.198, 21.041], [10.218, 3.198, 21.039], [8.464, 8.778, 22.844], [4.971, 3.528, 22.851], [3.396, 1.957, 17.242], [4.962, 6.716, 19.152], [6.496, 4.325, 17.719], [4.968, 1.843, 19.236], [4.964, 0.719, 22.797], [10.218, 8.448, 21.035], [3.218, 8.449, 21.035], [4.981, 9.888, 18.364], [8.467, 7.336, 21.32], [3.109, 6.057, 18.563], [6.071, 7.176, 14.407], [4.967, 7.337, 21.32], [3.219, 4.672, 22.427], [2.802, 10.241, 16.433], [1.468, 5.968, 22.795], [8.749, 4.813, 18.632], [6.843, 6.077, 18.651], [8.343, 8.286, 15.021], [1.754, 2.717, 15.454], [1.494, 8.75, 16.851], [10.208, 9.956, 16.841], [8.468, 3.529, 22.852], [8.518, 7.287, 19.186], [10.215, 5.92, 20.839], [2.922, 7.351, 17.098], [8.468, 2.086, 21.327], [1.489, 1.902, 19.078], [1.467, 3.526, 22.854], [3.21, 0.67, 20.84], [5.014, 1.488, 15.417], [3.218, 5.921, 20.841], [10.213, 0.67, 20.842], [3.284, 0.469, 18.606], [4.967, 8.777, 22.848], [6.715, 0.671, 20.841], [8.335, 3.14, 17.7], [8.264, 9.986, 18.386], [1.464, 0.718, 22.799], [6.719, 5.92, 20.837], [6.72, 3.199, 21.038], [3.216, 9.924, 22.425], [2.45, 2.038, 11.865], [10.149, 2.325, 17.295], [2.4, 5.127, 12.058], [4.244, 5.622, 13.347], [3.726, 8.171, 13.537], [3.66, 3.759, 9.873], [4.949, 8.275, 16.5], [5.001, 1.255, 10.27], [9.995, 9.982, 14.363], [6.966, 1.263, 14.65], [6.916, 7.403, 17.205], [9.953, 4.554, 14.275]]}, "structure_after_r2SCAN": {"cell_angstrom": [10.5, 10.5, 28.0], "elements": "O O O O O O O O O O Si O O Si O Si O Si Si Si O O Si O Si Si O O O O O O O O O Si Si Si Si O O O O Si Si Si Si O O O O O O Si O Si Si Si O Si Si O O O Si O O O O O O O Hf O O Hf O O O Hf Hf O Hf O Hf Hf Hf Hf O Hf O O Hf O O O Hf Hf Hf O O O O O O O O O O O O Hf Hf O Hf Hf O O O Hf O O Hf O O O O O Hf O O O O O O Hf O O Hf O O O O Hf Ag O Ag O O Ag Ag Ag Ag Ag O Ag", "tags": "000000101001100110010111001110000001011111110011010100101011101010111111111211222211112211212122112222211112221211221211111121212122122122112222111111111111", "positions_angstrom": [[5.554, 1.892, 6.122], [6.562, 4.452, 5.614], [10.26, 9.547, 7.559], [0.335, 1.472, 8.678], [4.855, 10.169, 7.486], [3.696, 0.195, 5.146], [8.181, 6.838, 12.482], [0.95, 10.071, 5.232], [3.044, 0.018, 13.17], [6.982, 8.707, 7.587], [5.445, 3.518, 6.416], [9.936, 1.959, 11.239], [5.895, 4.041, 14.765], [2.313, 3.588, 6.05], [0.058, 5.784, 7.825], [3.592, 6.836, 9.385], [5.808, 7.45, 11.712], [0.138, 5.9, 6.21], [1.889, 1.726, 8.282], [1.361, 8.314, 10.591], [4.656, 7.613, 8.391], [2.399, 5.991, 8.62], [2.572, 8.958, 13.343], [7.486, 3.473, 9.677], [2.177, 0.62, 5.606], [10.296, 10.442, 8.888], [6.336, 4.349, 12.117], [0.902, 3.78, 12.504], [7.392, 2.103, 11.833], [8.821, 9.131, 5.528], [3.919, 3.954, 5.958], [5.776, 3.847, 8.006], [0.394, 7.495, 5.86], [2.238, 0.575, 7.214], [6.264, 9.827, 5.346], [7.728, 9.673, 10.194], [7.304, 8.705, 5.974], [5.241, 4.078, 13.315], [0.885, 5.711, 9.185], [0.508, 4.3, 9.94], [8.709, 10.52, 9.236], [6.947, 5.811, 10.05], [1.541, 8.486, 12.17], [5.131, 7.053, 13.14], [7.601, 5.665, 6.056], [6.919, 4.729, 8.81], [8.73, 1.208, 12.144], [2.862, 8.152, 10.02], [7.612, 5.646, 7.678], [4.185, 5.727, 10.368], [9.173, 5.46, 5.609], [9.091, 1.193, 13.676], [2.057, 3.175, 7.597], [10.387, 9.056, 6.016], [0.64, 9.651, 10.023], [5.102, 0.3, 6.002], [7.262, 6.984, 11.142], [5.566, 8.991, 8.352], [1.692, 8.758, 14.658], [10.37, 3.574, 11.29], [7.51, 3.63, 11.305], [7.103, 7.134, 5.519], [8.019, 8.098, 10.239], [1.957, 2.213, 5.183], [7.995, 7.107, 14.119], [1.336, 4.87, 5.7], [6.12, 9.748, 9.743], [8.71, 5.93, 14.944], [4.316, 2.783, 12.976], [0.548, 6.946, 10.209], [2.842, 1.7, 9.581], [8.132, 10.256, 11.657], [5.709, 3.087, 16.485], [2.068, 10.075, 18.352], [10.822, 7.461, 16.655], [2.082, 7.573, 20.807], [8.949, 4.296, 11.643], [9.051, 2.116, 18.731], [9.082, 6.208, 22.282], [10.832, 4.908, 21.911], [5.585, 2.324, 20.81], [5.585, 6.205, 22.279], [10.866, 6.267, 18.253], [7.494, 1.911, 16.683], [2.302, 3.272, 16.891], [3.681, 1.271, 14.7], [7.33, 10.157, 21.909], [7.335, 4.912, 21.91], [1.785, 5.052, 17.625], [7.156, 0.685, 18.288], [7.331, 8.684, 20.517], [4.189, 4.432, 17.158], [2.081, 2.322, 20.811], [2.08, 7.402, 18.695], [2.081, 9.013, 22.332], [9.08, 0.955, 22.286], [9.163, 8.598, 16.719], [10.829, 0.797, 18.117], [10.83, 10.159, 21.91], [3.833, 3.434, 20.525], [10.832, 3.434, 20.523], [9.079, 9.014, 22.329], [5.586, 3.765, 22.336], [3.926, 2.021, 16.788], [5.559, 6.854, 18.66], [7.071, 4.396, 17.296], [5.621, 2.093, 18.672], [5.579, 0.955, 22.281], [10.832, 8.684, 20.52], [3.832, 8.686, 20.519], [5.558, 10.025, 18.098], [9.082, 7.572, 20.804], [3.733, 6.167, 18.056], [6.32, 7.204, 14.242], [5.581, 7.573, 20.805], [3.833, 4.908, 21.912], [3.414, 10.225, 16.139], [2.083, 6.204, 22.28], [9.348, 4.957, 18.09], [7.42, 6.193, 18.154], [8.565, 8.589, 14.661], [2.356, 2.749, 15.005], [2.062, 8.762, 16.698], [10.786, 10.054, 16.544], [9.083, 3.765, 22.336], [9.122, 7.447, 18.675], [10.83, 6.156, 20.324], [3.558, 7.398, 16.564], [9.082, 2.322, 20.811], [2.086, 2.104, 18.618], [2.082, 3.762, 22.339], [3.825, 0.907, 20.325], [5.59, 1.381, 15.046], [3.832, 6.157, 20.325], [10.828, 0.906, 20.326], [3.853, 0.587, 18.187], [5.582, 9.013, 22.333], [7.329, 0.907, 20.325], [8.924, 3.289, 17.145], [8.86, 10.123, 18.06], [2.079, 0.954, 22.284], [7.334, 6.157, 20.322], [7.335, 3.435, 20.522], [3.831, 10.16, 21.91], [2.056, 1.661, 11.797], [10.754, 2.466, 16.82], [2.581, 5.07, 11.985], [4.466, 5.56, 13.254], [3.927, 8.077, 13.378], [3.72, 3.654, 9.894], [5.526, 8.71, 16.067], [4.988, 1.456, 11.188], [10.658, 10.361, 14.152], [7.262, -0.089, 14.715], [7.412, 7.602, 16.817], [10.21, 4.808, 14.041]]}, "run_times": ["melt and quench of 2 cells with the learned potential PET-MAD, 64 runs (156 atoms): 2,082 to 5,046 s each on 4 vCPUs (AMD EPYC, Intel Xeon).", "r²SCAN relaxation, 124 runs (156 atoms): 103 to 966 s each on 16 vCPUs (AMD EPYC, Intel Xeon).", "HSE06 single point, 4 runs (156 atoms): 426 to 676 s each on 16 vCPUs (AMD EPYC, Intel Xeon)."]}